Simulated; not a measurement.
{"formula": "NbWB3", "space_group": "Cmcm", "property": "relaxed structure and formation energy", "method": {"name": "r²SCAN", "program": "our DFT code", "known_error": "On alloys and other crystals with few anions or none in our tests, it missed measured formation enthalpies by 0.05 eV per atom and volumes by 1.5% on average. Its competing phases and elements may have used any of our builds. Put on one zero, their energies agreed within 0.13 meV per atom in nine of ten, but about one magnetic run in fifty ended in another state."}, "notes": ["A learned potential took the relaxation's first steps, and DFT finished it. No distortion of lower symmetry was looked for, except any that an order of spins or orbitals brings, so the crystal may be unstable against one.", "The values with spin–orbit coupling rest on a further run, with no atom moved. All the others leave it out. In our tests on six compounds, our DFT code and VASP differed by 0.01 eV per atom on average in the coupling's effect on the formation energy.", "The hull is built from a list of measured and predicted phases of these elements, in the same method. Most of those were relaxed by a learned potential and then loosely by DFT, which in a few left the potential's cell as it was.", "In our tests the cohesive energies of 22 transition metals missed by 0.4 eV per atom on average, and a compound carries its elements' errors in proportion.", "The states at the Fermi level are averaged over about 0.1 eV.", "A label such as B1 counts that element's sites, in the structure's order.", "The formation energy is relative to bcc Nb, bcc W and α-rhombohedral B.", "Our list of phases has no other structure of this formula, so none was compared."], "structure": {"cell": {"a": 3.247, "b": 19.192, "c": 3.101}, "sites": [["Nb", "4c", 0, 0.0713, 0.25], ["W", "4c", 0, 0.7976, 0.25], ["B", "4c", 0, 0.3819, 0.25], ["B", "4c", 0, 0.4768, 0.25], ["B", "4c", 0, 0.6701, 0.25]], "relaxed_in": "r²SCAN", "before_relaxation": {"source": "a calculated one, made by putting other elements into a structure from the Materials Project or the Crystallography Open Database and relaxing it with the learned potential PET-OMat", "space_group": "Cmcm", "cell": {"a": 3.277, "b": 19.286, "c": 3.108}, "sites": [["Nb", "4c", 0, 0.0712, 0.25], ["W", "4c", 0, 0.7966, 0.25], ["B", "4c", 0, 0.3817, 0.25], ["B", "4c", 0, 0.4764, 0.25], ["B", "4c", 0, 0.6693, 0.25]]}}, "values": {"formation_energy_eV_per_atom": -0.607, "energy_above_hull_meV_per_atom": 0, "cohesive_energy_eV_per_atom": 7.2, "band_gap_eV": 0.0, "states_at_fermi_level_per_eV_per_atom": 0.31, "unenhanced_sommerfeld_coefficient_mJ_per_K2_per_mol_of_atoms": 0.73, "density_g_per_cm3": 10.63, "volume_Å3_per_atom": 9.66, "magnetic_order": "none", "formation_energy_with_spin_orbit_eV_per_atom": -0.596, "band_gap_with_spin_orbit_eV": 0.0, "states_at_fermi_level_with_spin_orbit_per_eV_per_atom": 0.31, "dimensions_of_bonding": 3, "is_polar": false, "nearest_neighbours_Å": {"B–B": 1.79, "W–B": 2.29, "Nb–B": 2.42}, "neighbours": {"Nb": "12 B (4 at 2.42, 6 at 2.43 and 2 at 2.50 Å), 2 W at 2.96 Å and 6 Nb (2 at 3.10, 2 at 3.14 and 2 at 3.25 Å)", "W": "7 B (2 at 2.29, 4 at 2.33 and 1 at 2.45 Å), 8 W (4 at 2.89, 2 at 3.10 and 2 at 3.25 Å) and 2 Nb at 2.96 Å", "B1": "3 B (1 at 1.82 and 2 at 1.84 Å), 2 W at 2.29 Å and 4 Nb at 2.42 Å", "B2": "3 B (2 at 1.79 and 1 at 1.82 Å) and 6 Nb at 2.43 Å", "B3": "2 B at 1.84 Å (114° apart), 5 W (4 at 2.33 and 1 at 2.45 Å) and 2 Nb at 2.50 Å"}, "lowest_mixture_of_other_formulas": [{"formula": "WB", "space_group": "I4_1/amd", "share_of_atoms": 0.4, "formation_energy_eV_per_atom": -0.379, "structure_is_from": "the Materials Project"}, {"formula": "Nb5B12", "space_group": "R-3m", "share_of_atoms": 0.378, "formation_energy_eV_per_atom": -0.719, "structure_is_from": "our own calculations"}, {"formula": "Nb2B3", "space_group": "Cmcm", "share_of_atoms": 0.222, "formation_energy_eV_per_atom": -0.819, "structure_is_from": "the Materials Project"}], "energy_above_that_mixture_meV_per_atom": -1}, "notes_on_the_results": {"notes": ["No lower state came from starting with parallel or opposed spins."]}, "run_times": {"relaxation_and_ground_state": ["The learned potential PET-MAD, first guess at the structure, which DFT may not use (10 atoms): 12 s on 4 vCPUs (AMD EPYC).", "Our DFT code, r²SCAN single point, 9 runs (10 atoms): from 6 s (96 k-points, spin-polarised) to 21 s (336 k-points, spin-polarised, light settings) on 4 vCPUs (AMD EPYC), summing to 2.0 min.", "Our DFT code, r²SCAN single point, 4 runs (20 atoms, spin-polarised, light settings): from 12 s to 20 s (both of those: 240 k-points) on 16 vCPUs (AMD EPYC), summing to 57 s.", "Our DFT code, r²SCAN relaxation, 2 runs (10 atoms): 9 s (384 k-points, 6 steps) and 10 s (900 k-points, 4 steps) on 16 vCPUs (AMD EPYC).", "Our DFT code, r²SCAN single point with band energies (10 atoms, 528 k-points, bands at 387 k-points): 7 s on 16 vCPUs (AMD EPYC).", "Our DFT code, r²SCAN single point with density of states (10 atoms, 196 k-points, 1,568-point k-mesh for the density of states): 9 s on 16 vCPUs (AMD EPYC).", "Our DFT code, r²SCAN+SOC single point with density of states (10 atoms, 196 k-points, 1,568-point k-mesh for the density of states): 17 s on 16 vCPUs (AMD EPYC).", "Together these used 38 vCPU-minutes."]}}